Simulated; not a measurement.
{"series": "Selective deposition: OctSH [1-octanethiol] on each surface", "what_changes": "the surface", "about": "These values are gathered from the members' own records, and the series may have further members that aren't given here. A pair of members is compared in the methods that have both. The methods disagree on it if two put it in opposite orders, each by more than any stated margin, and it's otherwise too close to tell if one is within that margin. Signs are counted likewise. A percentage is null where the mean size is within the margin. Agreement between methods doesn't show that they're right.", "quantities": [{"quantity": "the whole molecule's adsorption energy, in eV", "methods_and_checks": ["Plane-wave PAW DFT on slabs in the DFT code. Learned potentials proposed the structures, r²SCAN+rVV10 converged them, and any other method is a single point on those. Energies have no zero-point terms. The fastest of the searched reactions is taken for each member, by transition-state theory at 250 °C and 10 Pa, so its sort can change along the series. No rate can exceed the gas's collisions with a site. A star marks what is bound to the surface, and an amorphous face is one small patch, whose sites may not be typical. A product can fall back until its by-product leaves, or until a further step uses it up, which is assumed to take a second. An H atom that splits off an arriving molecule on a metal is assumed not to return. This method's transition states missed our check against measurements: r²SCAN+rVV10 put 18 of 19, mostly of small molecules on silicon and metals, lower against the gas than experiments do, and was off by 0.38 eV on average (76% of their mean size, or 3.7 decades in a rate at 250 °C), and rev-vdW-DF2 by 0.30 eV (59%). A second check judged r²SCAN+rVV10's mean errors by pass marks that we fixed beforehand. Its measurements are mostly of small molecules, and its desorptions mostly of weakly bound ones, near 200 K. The 55 free-energy barriers to desorption from metals were 22% off, mostly too high, which passes, but is no better than guessing one value for all (rev-vdW-DF2 was 30% off, mostly too low, and misses). Without Au and Ag r²SCAN+rVV10's error is 32%, which would miss. The 31 on bare oxides and graphite were 18% off, which passes (rev-vdW-DF2 was 29% off, and misses). The 20 prefactors of desorption were 1.5 decades off, mostly too high, which only just passes, but is no better than guessing one value for all. The 16 free-energy barriers to a first reaction on metals were 26% off, mostly too low, which misses (rev-vdW-DF2 was 26% off, mostly too low, and misses). The 14 free-energy barriers to a layer's decomposition on metals were 51% off, mostly too high, which misses, and is no better than guessing one value for all (rev-vdW-DF2 was 50% off, and misses). The worst was four times too high, in a perfect layer that left its fragments no free site, and 3 more layers gave no value. The 10 chances that a precursor reacts at a collision were 4.2 decades off, too high in 8, which misses, and is no better than guessing one value for all (rev-vdW-DF2 was 4.0 decades off, too high in 8, and misses). About half of those references are our estimates from the dose that saturates a face, whereas the calculation is for its best site. The 12 chances that H₂ or CH₄ reacts at a collision with a metal were 1.6 decades off, too high in 12, which passes (rev-vdW-DF2 was 1.0 decades off, too high in 10, and passes). The 43 full layers' densities were 27% off, which misses. On metals the outcome was right for 42 of 43 molecules that react on heating, and 18 of 27 that leave whole, which misses. Another 5 of its slowest cases hadn't ended. No rate was checked for a precursor of Mo, Ru or Hf, on a native oxide, or for any precursor on a layer. These are calculated steps on ideal slabs, and no forecast of whether or where a film grows, even where the methods agree. A rule that we built on such steps called 22 of 50 published cases of selective deposition rightly (44%), where always saying “no selectivity” gets 25."], "members": [{"member": "amorphous Al₂O₃ with 7.2 OH per nm²", "note": "Its cell is the wider one.", "r²SCAN+rVV10": -1.32, "rev-vdW-DF2": -1.17, "optB88-vdW": -1.5, "HSE06-D3(BJ)": -1.41, "ωB97M-V": -1.38}, {"member": "amorphous SiO₂ with 4.1 OH per nm²", "note": "Its cell is the wider one.", "r²SCAN+rVV10": -1.04, "rev-vdW-DF2": -1.0, "optB88-vdW": -1.32, "HSE06-D3(BJ)": -1.18, "ωB97M-V": -1.04}, {"member": "amorphous Si₃N₄ with 4.3 NH₂ and 4.3 NH per nm²", "note": "Its cell is the wider one.", "r²SCAN+rVV10": -1.03, "rev-vdW-DF2": -0.96, "optB88-vdW": -1.23, "HSE06-D3(BJ)": -1.2, "ωB97M-V": -1.08}, {"member": "bare Cu(111)", "note": "Its cell is the wider one.", "r²SCAN+rVV10": -1.64, "rev-vdW-DF2": -1.28, "optB88-vdW": -1.46}, {"member": "bare Mo(110)", "note": "Its cell is the wider one.", "r²SCAN+rVV10": -2.55, "rev-vdW-DF2": -2.26, "optB88-vdW": -2.32}, {"member": "bare Ru(0001)", "note": "Its cell is the wider one. The bound molecule comes within 2.2 Å of its periodic image, so its energy includes that contact.", "r²SCAN+rVV10": -2.66, "rev-vdW-DF2": -2.24, "optB88-vdW": -2.25}, {"member": "bare TiN(100)", "note": "Its cell is the wider one.", "rev-vdW-DF2": -1.31, "optB88-vdW": -1.56}, {"member": "bare W(110)", "note": "Its cell is the wider one.", "r²SCAN+rVV10": -2.61, "rev-vdW-DF2": -2.27, "optB88-vdW": -2.3}, {"member": "methylated amorphous SiO₂ (a model of SiOCH), with 2.8 Si–CH₃ and 1.4 OH per nm²", "note": "Its cell is the wider one.", "r²SCAN+rVV10": -0.89, "rev-vdW-DF2": -0.84, "optB88-vdW": -1.14, "HSE06-D3(BJ)": -1.01, "ωB97M-V": -0.92}]}, {"quantity": "the energy of the fastest reaction's top, from the reactants, in eV", "methods_and_checks": ["Plane-wave PAW DFT on slabs in the DFT code. Learned potentials proposed the structures, r²SCAN+rVV10 converged them, and any other method is a single point on those. Energies have no zero-point terms. The fastest of the searched reactions is taken for each member, by transition-state theory at 250 °C and 10 Pa, so its sort can change along the series. No rate can exceed the gas's collisions with a site. A star marks what is bound to the surface, and an amorphous face is one small patch, whose sites may not be typical. A product can fall back until its by-product leaves, or until a further step uses it up, which is assumed to take a second. An H atom that splits off an arriving molecule on a metal is assumed not to return. This method's transition states missed our check against measurements: r²SCAN+rVV10 put 18 of 19, mostly of small molecules on silicon and metals, lower against the gas than experiments do, and was off by 0.38 eV on average (76% of their mean size, or 3.7 decades in a rate at 250 °C), and rev-vdW-DF2 by 0.30 eV (59%). A second check judged r²SCAN+rVV10's mean errors by pass marks that we fixed beforehand. Its measurements are mostly of small molecules, and its desorptions mostly of weakly bound ones, near 200 K. The 55 free-energy barriers to desorption from metals were 22% off, mostly too high, which passes, but is no better than guessing one value for all (rev-vdW-DF2 was 30% off, mostly too low, and misses). Without Au and Ag r²SCAN+rVV10's error is 32%, which would miss. The 31 on bare oxides and graphite were 18% off, which passes (rev-vdW-DF2 was 29% off, and misses). The 20 prefactors of desorption were 1.5 decades off, mostly too high, which only just passes, but is no better than guessing one value for all. The 16 free-energy barriers to a first reaction on metals were 26% off, mostly too low, which misses (rev-vdW-DF2 was 26% off, mostly too low, and misses). The 14 free-energy barriers to a layer's decomposition on metals were 51% off, mostly too high, which misses, and is no better than guessing one value for all (rev-vdW-DF2 was 50% off, and misses). The worst was four times too high, in a perfect layer that left its fragments no free site, and 3 more layers gave no value. The 10 chances that a precursor reacts at a collision were 4.2 decades off, too high in 8, which misses, and is no better than guessing one value for all (rev-vdW-DF2 was 4.0 decades off, too high in 8, and misses). About half of those references are our estimates from the dose that saturates a face, whereas the calculation is for its best site. The 12 chances that H₂ or CH₄ reacts at a collision with a metal were 1.6 decades off, too high in 12, which passes (rev-vdW-DF2 was 1.0 decades off, too high in 10, and passes). The 43 full layers' densities were 27% off, which misses. On metals the outcome was right for 42 of 43 molecules that react on heating, and 18 of 27 that leave whole, which misses. Another 5 of its slowest cases hadn't ended. No rate was checked for a precursor of Mo, Ru or Hf, on a native oxide, or for any precursor on a layer. These are calculated steps on ideal slabs, and no forecast of whether or where a film grows, even where the methods agree. A rule that we built on such steps called 22 of 50 published cases of selective deposition rightly (44%), where always saying “no selectivity” gets 25."], "members": [{"member": "amorphous Al₂O₃ with 7.2 OH per nm²", "note": "OH* + OctSH → C₈H₁₇S* + H₂O. Another reaction is quicker, but mostly turns back (OctSH → C₈H₁₇S* + H*, by S–H scission). Its cell is the wider one.", "r²SCAN+rVV10": -0.21, "rev-vdW-DF2": -0.08, "optB88-vdW": -0.32, "HSE06-D3(BJ)": -0.28, "ωB97M-V": -0.12}, {"member": "amorphous SiO₂ with 4.1 OH per nm²", "note": "OH* + OctSH → C₈H₁₇S* + H₂O. Its cell is the wider one.", "r²SCAN+rVV10": 0.71, "rev-vdW-DF2": 0.66, "optB88-vdW": 0.4, "HSE06-D3(BJ)": 0.64, "ωB97M-V": 0.88}, {"member": "amorphous Si₃N₄ with 4.3 NH₂ and 4.3 NH per nm²", "note": "NH₂* + OctSH → C₈H₁₇S* + NH₃. Another reaction is quicker, but mostly turns back (OctSH → C₈H₁₇S* + H*, by S–H scission, opening one of the face's Si–N bonds). Its cell is the wider one.", "r²SCAN+rVV10": 0.06, "rev-vdW-DF2": 0.06, "optB88-vdW": -0.15, "HSE06-D3(BJ)": -0.11, "ωB97M-V": 0.05}, {"member": "bare Cu(111)", "note": "OctSH → C₈H₁₇S* + H*, by S–H scission. Its cell is the wider one.", "r²SCAN+rVV10": -1.15, "rev-vdW-DF2": -0.74, "optB88-vdW": -0.83}, {"member": "bare Mo(110)", "note": "OctSH → C₈H₁₇S* + H*, by S–H scission. A path with no barrier was found. Its cell is the wider one."}, {"member": "bare Ru(0001)", "note": "OctSH → C₈H₁₇S* + H*, by S–H scission. A path with no barrier was found. Its cell is the wider one. The bound molecule comes within 2.2 Å of its periodic image, so its energy includes that contact."}, {"member": "bare TiN(100)", "note": "OctSH → C₈H₁₇S* + H*, by S–H scission, on the face's metal atoms. Its cell is the wider one.", "r²SCAN+rVV10": -0.88, "rev-vdW-DF2": -0.61, "optB88-vdW": -0.87}, {"member": "bare W(110)", "note": "OctSH → C₈H₁₇S* + H*, by S–H scission. Its cell is the wider one.", "r²SCAN+rVV10": -2.35, "rev-vdW-DF2": -2.02, "optB88-vdW": -2.04}, {"member": "methylated amorphous SiO₂ (a model of SiOCH), with 2.8 Si–CH₃ and 1.4 OH per nm²", "note": "OH* + OctSH → C₈H₁₇S* + H₂O. Another reaction is quicker, but mostly turns back (OctSH → C₈H₁₇S* + H*, by S–H scission, opening one of the face's Si–O bonds). Its cell is the wider one.", "r²SCAN+rVV10": 0.68, "rev-vdW-DF2": 0.68, "optB88-vdW": 0.4, "HSE06-D3(BJ)": 0.58, "ωB97M-V": 0.75}]}, {"quantity": "the fastest reaction's barrier from the bound molecule, in eV", "methods_and_checks": ["Plane-wave PAW DFT on slabs in the DFT code. Learned potentials proposed the structures, r²SCAN+rVV10 converged them, and any other method is a single point on those. Energies have no zero-point terms. The fastest of the searched reactions is taken for each member, by transition-state theory at 250 °C and 10 Pa, so its sort can change along the series. No rate can exceed the gas's collisions with a site. A star marks what is bound to the surface, and an amorphous face is one small patch, whose sites may not be typical. A product can fall back until its by-product leaves, or until a further step uses it up, which is assumed to take a second. An H atom that splits off an arriving molecule on a metal is assumed not to return. This method's transition states missed our check against measurements: r²SCAN+rVV10 put 18 of 19, mostly of small molecules on silicon and metals, lower against the gas than experiments do, and was off by 0.38 eV on average (76% of their mean size, or 3.7 decades in a rate at 250 °C), and rev-vdW-DF2 by 0.30 eV (59%). A second check judged r²SCAN+rVV10's mean errors by pass marks that we fixed beforehand. Its measurements are mostly of small molecules, and its desorptions mostly of weakly bound ones, near 200 K. The 55 free-energy barriers to desorption from metals were 22% off, mostly too high, which passes, but is no better than guessing one value for all (rev-vdW-DF2 was 30% off, mostly too low, and misses). Without Au and Ag r²SCAN+rVV10's error is 32%, which would miss. The 31 on bare oxides and graphite were 18% off, which passes (rev-vdW-DF2 was 29% off, and misses). The 20 prefactors of desorption were 1.5 decades off, mostly too high, which only just passes, but is no better than guessing one value for all. The 16 free-energy barriers to a first reaction on metals were 26% off, mostly too low, which misses (rev-vdW-DF2 was 26% off, mostly too low, and misses). The 14 free-energy barriers to a layer's decomposition on metals were 51% off, mostly too high, which misses, and is no better than guessing one value for all (rev-vdW-DF2 was 50% off, and misses). The worst was four times too high, in a perfect layer that left its fragments no free site, and 3 more layers gave no value. The 10 chances that a precursor reacts at a collision were 4.2 decades off, too high in 8, which misses, and is no better than guessing one value for all (rev-vdW-DF2 was 4.0 decades off, too high in 8, and misses). About half of those references are our estimates from the dose that saturates a face, whereas the calculation is for its best site. The 12 chances that H₂ or CH₄ reacts at a collision with a metal were 1.6 decades off, too high in 12, which passes (rev-vdW-DF2 was 1.0 decades off, too high in 10, and passes). The 43 full layers' densities were 27% off, which misses. On metals the outcome was right for 42 of 43 molecules that react on heating, and 18 of 27 that leave whole, which misses. Another 5 of its slowest cases hadn't ended. No rate was checked for a precursor of Mo, Ru or Hf, on a native oxide, or for any precursor on a layer. These are calculated steps on ideal slabs, and no forecast of whether or where a film grows, even where the methods agree. A rule that we built on such steps called 22 of 50 published cases of selective deposition rightly (44%), where always saying “no selectivity” gets 25."], "members": [{"member": "amorphous Al₂O₃ with 7.2 OH per nm²", "note": "OH* + OctSH → C₈H₁₇S* + H₂O. Another reaction is quicker, but mostly turns back (OctSH → C₈H₁₇S* + H*, by S–H scission). Its cell is the wider one.", "r²SCAN+rVV10": 1.11, "rev-vdW-DF2": 1.08, "optB88-vdW": 1.18, "HSE06-D3(BJ)": 1.14, "ωB97M-V": 1.26}, {"member": "amorphous SiO₂ with 4.1 OH per nm²", "note": "OH* + OctSH → C₈H₁₇S* + H₂O. Its cell is the wider one.", "r²SCAN+rVV10": 1.75, "rev-vdW-DF2": 1.66, "optB88-vdW": 1.72, "HSE06-D3(BJ)": 1.82, "ωB97M-V": 1.92}, {"member": "amorphous Si₃N₄ with 4.3 NH₂ and 4.3 NH per nm²", "note": "NH₂* + OctSH → C₈H₁₇S* + NH₃. Another reaction is quicker, but mostly turns back (OctSH → C₈H₁₇S* + H*, by S–H scission, opening one of the face's Si–N bonds). Its cell is the wider one.", "r²SCAN+rVV10": 1.09, "rev-vdW-DF2": 1.02, "optB88-vdW": 1.08, "HSE06-D3(BJ)": 1.09, "ωB97M-V": 1.13}, {"member": "bare Cu(111)", "note": "OctSH → C₈H₁₇S* + H*, by S–H scission. Its cell is the wider one.", "r²SCAN+rVV10": 0.49, "rev-vdW-DF2": 0.55, "optB88-vdW": 0.63}, {"member": "bare TiN(100)", "note": "OctSH → C₈H₁₇S* + H*, by S–H scission, on the face's metal atoms. Its cell is the wider one.", "r²SCAN+rVV10": 0.63, "rev-vdW-DF2": 0.7, "optB88-vdW": 0.69}, {"member": "bare W(110)", "note": "OctSH → C₈H₁₇S* + H*, by S–H scission. Its cell is the wider one.", "r²SCAN+rVV10": 0.26, "rev-vdW-DF2": 0.24, "optB88-vdW": 0.26}, {"member": "methylated amorphous SiO₂ (a model of SiOCH), with 2.8 Si–CH₃ and 1.4 OH per nm²", "note": "OH* + OctSH → C₈H₁₇S* + H₂O. Another reaction is quicker, but mostly turns back (OctSH → C₈H₁₇S* + H*, by S–H scission, opening one of the face's Si–O bonds). Its cell is the wider one.", "r²SCAN+rVV10": 1.57, "rev-vdW-DF2": 1.52, "optB88-vdW": 1.54, "HSE06-D3(BJ)": 1.6, "ωB97M-V": 1.67}]}, {"quantity": "the fastest reaction's effective free-energy barrier G at 250 °C and 10 Pa, in eV, such that its rate for a site is (kT/h) exp(−G/kT)", "methods_and_checks": ["Plane-wave PAW DFT on slabs in the DFT code. Learned potentials proposed the structures, r²SCAN+rVV10 converged them, and any other method is a single point on those. Energies have no zero-point terms. The fastest of the searched reactions is taken for each member, by transition-state theory at 250 °C and 10 Pa, so its sort can change along the series. No rate can exceed the gas's collisions with a site. A star marks what is bound to the surface, and an amorphous face is one small patch, whose sites may not be typical. A product can fall back until its by-product leaves, or until a further step uses it up, which is assumed to take a second. An H atom that splits off an arriving molecule on a metal is assumed not to return. This method's transition states missed our check against measurements: r²SCAN+rVV10 put 18 of 19, mostly of small molecules on silicon and metals, lower against the gas than experiments do, and was off by 0.38 eV on average (76% of their mean size, or 3.7 decades in a rate at 250 °C), and rev-vdW-DF2 by 0.30 eV (59%). A second check judged r²SCAN+rVV10's mean errors by pass marks that we fixed beforehand. Its measurements are mostly of small molecules, and its desorptions mostly of weakly bound ones, near 200 K. The 55 free-energy barriers to desorption from metals were 22% off, mostly too high, which passes, but is no better than guessing one value for all (rev-vdW-DF2 was 30% off, mostly too low, and misses). Without Au and Ag r²SCAN+rVV10's error is 32%, which would miss. The 31 on bare oxides and graphite were 18% off, which passes (rev-vdW-DF2 was 29% off, and misses). The 20 prefactors of desorption were 1.5 decades off, mostly too high, which only just passes, but is no better than guessing one value for all. The 16 free-energy barriers to a first reaction on metals were 26% off, mostly too low, which misses (rev-vdW-DF2 was 26% off, mostly too low, and misses). The 14 free-energy barriers to a layer's decomposition on metals were 51% off, mostly too high, which misses, and is no better than guessing one value for all (rev-vdW-DF2 was 50% off, and misses). The worst was four times too high, in a perfect layer that left its fragments no free site, and 3 more layers gave no value. The 10 chances that a precursor reacts at a collision were 4.2 decades off, too high in 8, which misses, and is no better than guessing one value for all (rev-vdW-DF2 was 4.0 decades off, too high in 8, and misses). About half of those references are our estimates from the dose that saturates a face, whereas the calculation is for its best site. The 12 chances that H₂ or CH₄ reacts at a collision with a metal were 1.6 decades off, too high in 12, which passes (rev-vdW-DF2 was 1.0 decades off, too high in 10, and passes). The 43 full layers' densities were 27% off, which misses. On metals the outcome was right for 42 of 43 molecules that react on heating, and 18 of 27 that leave whole, which misses. Another 5 of its slowest cases hadn't ended. No rate was checked for a precursor of Mo, Ru or Hf, on a native oxide, or for any precursor on a layer. These are calculated steps on ideal slabs, and no forecast of whether or where a film grows, even where the methods agree. A rule that we built on such steps called 22 of 50 published cases of selective deposition rightly (44%), where always saying “no selectivity” gets 25."], "members": [{"member": "amorphous Al₂O₃ with 7.2 OH per nm²", "note": "OH* + OctSH → C₈H₁₇S* + H₂O. Another reaction is quicker, but mostly turns back (OctSH → C₈H₁₇S* + H*, by S–H scission). In r²SCAN+rVV10 that rate is 10^-1.5 s⁻¹. Its cell is the wider one.", "rev-vdW-DF2": 1.63, "optB88-vdW": 1.4, "HSE06-D3(BJ)": 1.44, "ωB97M-V": 1.59}, {"member": "amorphous SiO₂ with 4.1 OH per nm²", "note": "OH* + OctSH → C₈H₁₇S* + H₂O. In r²SCAN+rVV10 that rate is 10^-10.3 s⁻¹. Its cell is the wider one.", "r²SCAN+rVV10": 2.42, "rev-vdW-DF2": 2.37, "optB88-vdW": 2.11, "HSE06-D3(BJ)": 2.35, "ωB97M-V": 2.59}, {"member": "amorphous Si₃N₄ with 4.3 NH₂ and 4.3 NH per nm²", "note": "NH₂* + OctSH → C₈H₁₇S* + NH₃. Another reaction is quicker, but mostly turns back (OctSH → C₈H₁₇S* + H*, by S–H scission, opening one of the face's Si–N bonds). In r²SCAN+rVV10 that rate is 10^-5.3 s⁻¹. Its cell is the wider one.", "r²SCAN+rVV10": 1.91, "rev-vdW-DF2": 1.91, "optB88-vdW": 1.69, "HSE06-D3(BJ)": 1.74, "ωB97M-V": 1.89}, {"member": "bare Cu(111)", "note": "OctSH → C₈H₁₇S* + H*, by S–H scission. In r²SCAN+rVV10 that rate is 10^4.3 s⁻¹. Its cell is the wider one.", "r²SCAN+rVV10": 0.91, "rev-vdW-DF2": 0.91, "optB88-vdW": 0.91}, {"member": "bare Mo(110)", "note": "OctSH → C₈H₁₇S* + H*, by S–H scission. A path with no barrier was found. In r²SCAN+rVV10 that rate is 10^4.3 s⁻¹. Even unreacted, the molecule stays bound for over a second. Its cell is the wider one.", "r²SCAN+rVV10": 0.91, "rev-vdW-DF2": 0.91, "optB88-vdW": 0.91}, {"member": "bare Ru(0001)", "note": "OctSH → C₈H₁₇S* + H*, by S–H scission. A path with no barrier was found. In r²SCAN+rVV10 that rate is 10^4.3 s⁻¹. Even unreacted, the molecule stays bound for over a second. Its cell is the wider one. The bound molecule comes within 2.2 Å of its periodic image, so its energy includes that contact.", "r²SCAN+rVV10": 0.91, "rev-vdW-DF2": 0.91, "optB88-vdW": 0.91}, {"member": "bare TiN(100)", "note": "OctSH → C₈H₁₇S* + H*, by S–H scission, on the face's metal atoms. In r²SCAN+rVV10 that rate is 10^4.3 s⁻¹. By r²SCAN+rVV10 at 250 °C its H could return within a second, so its rate holds only if that H is carried off. Its cell is the wider one.", "r²SCAN+rVV10": 0.91, "rev-vdW-DF2": 0.94, "optB88-vdW": 0.91}, {"member": "bare W(110)", "note": "OctSH → C₈H₁₇S* + H*, by S–H scission. In r²SCAN+rVV10 that rate is 10^4.3 s⁻¹. Even unreacted, the molecule stays bound for over a second. Its cell is the wider one.", "r²SCAN+rVV10": 0.91, "rev-vdW-DF2": 0.91, "optB88-vdW": 0.91}, {"member": "methylated amorphous SiO₂ (a model of SiOCH), with 2.8 Si–CH₃ and 1.4 OH per nm²", "note": "OH* + OctSH → C₈H₁₇S* + H₂O. Another reaction is quicker, but mostly turns back (OctSH → C₈H₁₇S* + H*, by S–H scission, opening one of the face's Si–O bonds). In r²SCAN+rVV10 that rate is 10^-10.4 s⁻¹. Its cell is the wider one.", "r²SCAN+rVV10": 2.43, "rev-vdW-DF2": 2.43, "optB88-vdW": 2.15, "HSE06-D3(BJ)": 2.34, "ωB97M-V": 2.5}]}]}